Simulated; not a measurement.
{"formula": "MgZr3Rh2", "space_group": "P4mm", "property": "orbital make-up of the electronic states", "method": {"name": "r²SCAN, with Löwdin's projections of the states", "program": "our DFT code", "known_error": "In our tests on 61 crystals, our DFT code and VASP agreed within 0.05 eV on a centre and 1 point on a share nine times in ten, but another choice of orbitals often changes a share by 10 to 60% of itself, and typically moves a centre by 0.1 eV, or by 0.3 for an early metal's d and 0.7 for a metal's p."}, "notes": ["Our DFT code projects the states on free atoms' orbitals, made orthogonal by Löwdin's method, and our own script averages over energy, so counts and shares are approximate.", "A shell's centre is the mean energy of the middle 80% of its filled states, over all its element's atoms, and its marks are the means around their 10% and 90% points. Its count includes its share of the bonds, so a formally empty shell has one too.", "Energies are from the Fermi level, and states are counted down to −12 eV, or −17 for Zr 4d. A shell may have gaps between its marks, so its centre is a mean and needn't be a level. Weight in a distant band can pull a mark far out, and the centre too.", "Densities of states are of both spins, and are converged to about 5%, except beside narrow peaks and in dips. Those at the Fermi level are averaged over about 0.1 eV, so beside a steep edge they take in its tail.", "The rest of the states lies in shells that aren't named, such as most elements' outer s, or in no orbital, as between the atoms. Most metals' empty p shells aren't projected on, so their neighbours' counts and shares take in part of that weight.", "The remaining notes are on the crystal's structure and ground state.", "r²SCAN can give a metal moments that are too large, or that the real one lacks, and can choose the wrong order."], "caution": "The crystal's structure or ground state is in some doubt; see the notes after the results.", "structure": {"cell": {"a": 3.272, "c": 10.574}, "sites": [["Mg", "1a", 0, 0, 0], ["Zr", "1a", 0, 0, 0.2897], ["Zr", "1b", 0.5, 0.5, 0.4849], ["Zr", "1b", 0.5, 0.5, 0.7955], ["Rh", "1a", 0, 0, 0.6417], ["Rh", "1b", 0.5, 0.5, 0.1475]], "relaxed_in": "r²SCAN", "starting_structure": "a calculated one from the Open Quantum Materials Database"}, "values": {"filled_shells": {"Zr 4d": {"electrons_per_atom": 3.1, "centre_eV": -1.93, "lower_mark_eV": -4.0, "upper_mark_eV": -0.4}, "Rh 4d": {"electrons_per_atom": 8.4, "centre_eV": -2.91, "lower_mark_eV": -4.0, "upper_mark_eV": -1.4}}, "states_at_the_fermi_level_per_eV_per_atom": 0.53, "mean_states_per_eV_per_atom_in_ranges_from_the_fermi_level": {"−1.5 to 0 eV": 0.79, "−0.3 to 0 eV": 0.68, "0 to 0.3 eV": 0.63, "0 to 1.5 eV": 0.72}, "shares_at_the_fermi_level_percent": {"Zr 4d": 54, "Rh 4d": 28, "the rest": 17}, "states_at_the_fermi_level_per_eV_per_atom_of_its_element": {"Zr 4d": 0.57, "Rh 4d": 0.45}}, "ground_state": {"method": "r²SCAN", "program": "our DFT code", "energy_above_hull_meV_per_atom": 75, "magnetic_order": "ferromagnetic", "kind_of_order_is_decided_in_this_method": false}, "notes_on_the_results": {"notes": ["Within 1.5 eV of the Fermi level the density of states, per eV and atom and averaged over about 0.1 eV, is highest (1.31) at −0.75 eV. It stays above half of that from −0.97 to −0.18 eV. Within 1.5 eV of the Fermi level it is lowest (0.45) at −1.40 eV.", "The remaining notes are on the crystal's structure and ground state.", "The magnetic order is undecided, since the lowest states are too close to rank with confidence."]}, "run_times": {"this_property": ["Our DFT code, r²SCAN single point with density of states, 2 runs (6 atoms, 2,800-point k-mesh for the density of states, spin-polarised): 45 s (484 k-points) and 64 s (1,280 k-points) on 16 vCPUs (AMD EPYC)."]}}